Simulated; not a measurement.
{"formula": "Zr2NiCu3Si4", "space_group": "P-4m2", "property": "electric field gradients and quadrupole couplings", "method": {"name": "r²SCAN", "program": "our DFT code", "known_error": "In our tests on 74 crystals, 83 quadrupole couplings of various elements lay typically 10% from the measured ones, and within 25% four times in five, though small ones can be far off."}, "notes": ["The gradients are for atoms at rest. Vzz is the tensor's principal value of largest size. A coupling is the size of eQVzz/h, for the isotope's tabulated quadrupole moment Q (Stone, IAEA, INDC(NDS)-0833, 2021). A site's number counts its element's sites in the structure's order.", "The gradient at Ni is less sure than the known error says. In our repeats of gradients over 0.3 × 10²¹ V/m² that passed our other checks, our DFT code's and VASP's sizes differed by over a quarter at 17 of 48 sites of Ni and 12 of 44 of Ir, against 4% of all others."], "caution": "Some of these results are doubtful; see the notes after them.", "values": {"sites": {"Zr": {"Vzz_1e21_V_per_m2": 2.08, "asymmetry": 0.16, "isotope": "91Zr", "quadrupole_coupling_size_MHz": 8.84, "highest_NQR_line_MHz": 2.64}, "Ni": {"Vzz_1e21_V_per_m2": 0.31, "asymmetry": 0.0, "isotope": "61Ni", "quadrupole_coupling_size_MHz": 1.2, "highest_NQR_line_MHz": 0.602}, "Cu1": {"Vzz_1e21_V_per_m2": 0.89, "asymmetry": 0.0, "Vzz_axis": "along c", "isotope": "63Cu", "quadrupole_coupling_size_MHz": 4.74, "highest_NQR_line_MHz": 2.37}, "Cu2": {"Vzz_1e21_V_per_m2": -0.13, "asymmetry": 0.0, "Vzz_axis": "along c", "isotope": "63Cu", "quadrupole_coupling_size_MHz": 0.717, "highest_NQR_line_MHz": 0.359}, "Cu3": {"Vzz_1e21_V_per_m2": -0.09, "asymmetry": 0.0, "Vzz_axis": "along c", "isotope": "63Cu", "quadrupole_coupling_size_MHz": 0.482, "highest_NQR_line_MHz": 0.241}, "Si1": {"Vzz_1e21_V_per_m2": 0.73, "asymmetry": 0.23}, "Si2": {"Vzz_1e21_V_per_m2": 1.32, "asymmetry": 0.87}}}, "structure": {"cell": {"a": 3.744, "c": 10.022}, "sites": [["Zr", "2g", 0, 0.5, 0.2474], ["Ni", "1a", 0, 0, 0], ["Cu", "1b", 0.5, 0.5, 0], ["Cu", "1c", 0.5, 0.5, 0.5], ["Cu", "1d", 0, 0, 0.5], ["Si", "2g", 0, 0.5, 0.6405], ["Si", "2g", 0, 0.5, 0.87]], "relaxed_in": "r²SCAN", "starting_structure": "a guess, made by putting other elements into another crystal's structure, and relaxing or resizing it with learned potentials"}, "ground_state": {"method": "r²SCAN", "program": "our DFT code", "energy_above_hull_meV_per_atom": 0, "magnetic_order": "none"}, "notes_on_the_results": {"notes": ["At Cu3, a coarser mesh of k-points changes the gradient by 9%.", "By Löwdin's projections, Cu1's d orbitals hold 9.67 electrons, and dxy + dx²−y² − (dxz + dyz)/2 − dz² is +0.01, with z along the axis of Vzz; Cu2's d orbitals hold 9.69 electrons, and dxy + dx²−y² − (dxz + dyz)/2 − dz² is +0.03, with z along the axis of Vzz; Cu3's d orbitals hold 9.69 electrons, and dxy + dx²−y² − (dxz + dyz)/2 − dz² is +0.02, with z along the axis of Vzz. These counts move charge from anions to cations, so they compare only between sites with like neighbours, and to about 0.03 electron. A positive imbalance makes Vzz more positive, but uneven p orbitals, which aren't counted, often outweigh it.", "At Zr, Ni, Si1 and Si2, a coarser mesh of k-points may change the gradient by up to a quarter, or by 0.04 × 10²¹ V/m² where it is small.", "Where the asymmetry is near 1, Vzz's sign and axis say little."]}, "run_times": {"this_property": ["Our DFT code, r²SCAN single point with electric field gradients (10 atoms, 2,890 k-points): 37 s on 16 vCPUs (AMD EPYC).", "Our DFT code, r²SCAN single point with electric field gradients (10 atoms, 1,296 k-points): 83 s on 4 vCPUs (AMD EPYC).", "Our DFT code, r²SCAN single point (10 atoms, 600 k-points): 44 s on 4 vCPUs (AMD EPYC).", "Together these used 18 vCPU-minutes."]}}